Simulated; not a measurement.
{"formula": "Li3Tl2", "space_group": "R-3m", "property": "orbital make-up of the electronic states", "method": {"name": "r²SCAN, with Löwdin's projections of the states", "program": "our DFT code", "known_error": "In our tests on 61 crystals, our DFT code and VASP agreed within 0.05 eV on a centre and 1 point on a share nine times in ten, but another choice of orbitals often changes a share by 10 to 60% of itself, and typically moves a centre by 0.1 eV, or by 0.3 for an early metal's d and 0.7 for a metal's p."}, "notes": ["Our DFT code projects the states on free atoms' orbitals, made orthogonal by Löwdin's method, and our own script averages over energy, so counts and shares are approximate.", "A shell's centre is the mean energy of the middle 80% of its filled states, over all its element's atoms, and its marks are the means around their 10% and 90% points. Its count includes its share of the bonds, so a formally empty shell has one too.", "Energies are from the Fermi level, and states are counted down to −17 eV. A shell may have gaps between its marks, so its centre is a mean and needn't be a level. Weight in a distant band can pull a mark far out, and the centre too.", "Densities of states are of both spins, and are converged to about 5%, except beside narrow peaks and in dips. Those at the Fermi level are averaged over about 0.1 eV, so beside a steep edge they take in its tail.", "The rest of the states lies in shells that aren't named, such as most elements' outer s, or in no orbital, as between the atoms. Most metals' empty p shells aren't projected on, so their neighbours' counts and shares take in part of that weight.", "These states are calculated without spin–orbit coupling, which would split Tl 6p."], "structure": {"cell": {"a": 4.808, "c": 14.717}, "sites": [["Li", "3a", 0, 0, 0], ["Li", "6c", 0, 0, 0.4061], ["Tl", "6c", 0, 0, 0.2133]], "relaxed_in": "r²SCAN", "starting_structure": "a calculated one from the Alexandria database"}, "values": {"filled_shells": {"Tl 6s": {"electrons_per_atom": 1.4, "centre_eV": -6.6, "lower_mark_eV": -8.7, "upper_mark_eV": -3.1}, "Tl 6p": {"electrons_per_atom": 2.5, "centre_eV": -2.08, "lower_mark_eV": -6.5, "upper_mark_eV": -0.5}}, "states_at_the_fermi_level_per_eV_per_atom": 0.22, "mean_states_per_eV_per_atom_in_ranges_from_the_fermi_level": {"−1.5 to 0 eV": 0.34, "−0.3 to 0 eV": 0.25, "0 to 0.3 eV": 0.21, "0 to 1.5 eV": 0.17}, "shares_at_the_fermi_level_percent": {"Tl 6p": 80, "Tl 6s": 9, "the rest": 11}, "states_at_the_fermi_level_per_eV_per_atom_of_its_element": {"Tl 6s": 0.053, "Tl 6p": 0.44}}, "ground_state": {"method": "r²SCAN", "program": "our DFT code", "energy_above_hull_meV_per_atom": 0, "magnetic_order": "none"}, "notes_on_the_results": {"notes": ["Within 1.5 eV of the Fermi level the density of states, per eV and atom and averaged over about 0.1 eV, is highest (0.42) at the lower end of that range. Within 1.5 eV of the Fermi level it is lowest (0.11) at +0.95 eV."]}, "run_times": {"this_property": ["Our DFT code, r²SCAN single point with density of states (5 atoms, 9×9×9 k-mesh, 16×16×16 k-mesh for the density of states): 10 s on 16 vCPUs (Intel Xeon)."]}}